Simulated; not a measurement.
{"formula": "SrMgNi(PO4)2", "space_group": "P-1", "property": "band gap and magnetic moments under pressure", "method": {"name": "r²SCAN+U (U = 2.4 eV on Ni), from cells of slightly less and more volume with the shape and atoms relaxed, at 0 K", "program": "dft", "known_error": "In our tests of r²SCAN on nine mostly stiff crystals without moments, the gap's dE/d ln V was on average 1.0 eV from the measured one and its dE/dP 7 meV per GPa, though a soft crystal's error per GPa can be many times that, and those tests say nothing of a magnet's slopes."}, "notes": ["The remaining notes are on the crystal's structure and ground state.", "In our tests on oxides of divalent Mn or Ni, the gap in r²SCAN with a U was mostly too narrow, by up to 1.8 eV.", "r²SCAN+U can choose the wrong magnetic order, or give one to a crystal that really has none."], "values": {"gap_slope_with_pressure_meV_per_GPa": -39.7, "gap_slope_with_log_volume_eV": 2.96, "least_direct_gap_slope_with_log_volume_eV": 2.89, "log_moment_slope_with_log_volume": 0.02, "hydrostatic_bulk_modulus_GPa": 74.7}, "structure": {"cell": {"a": 5.466, "b": 6.763, "c": 9.187, "alpha": 110.67, "beta": 101.03, "gamma": 98.06}, "sites": [["Sr", "2i", 0.2424, 0.1989, 0.4434], ["Mg", "2i", 0.4924, 0.401, 0.1565], ["Ni", "2i", 0.1414, 0.8549, 0.0596], ["P", "2i", 0.1073, 0.5723, 0.2588], ["P", "2i", 0.3449, 0.0277, 0.804], ["O", "2i", 0.1171, 0.4067, 0.0935], ["O", "2i", 0.1195, 0.9539, 0.8676], ["O", "2i", 0.1488, 0.4801, 0.7019], ["O", "2i", 0.1554, 0.8019, 0.2618], ["O", "2i", 0.2477, 0.0026, 0.6315], ["O", "2i", 0.337, 0.547, 0.3737], ["O", "2i", 0.4553, 0.1158, 0.1887], ["O", "2i", 0.5041, 0.7384, 0.0778]], "relaxed_in": "r²SCAN+U (U = 2.4 eV on Ni)", "starting_structure": "a calculated one from the Materials Project"}, "ground_state": {"method": "r²SCAN+U", "program": "dft", "energy_above_hull_meV_per_atom": 0, "band_gap_eV": 4.13, "magnetic_order": "antiferromagnetic"}, "notes_on_the_results": {"notes": ["With 2% less and more volume (steps of 0.02 in ln V), and the shape and atoms relaxed, in the same magnetic order, the pressure changes by +1.63 and −1.36 GPa, which is a bulk modulus of 74.7 GPa. Each 1% of volume changes a by 0.11%, b by 0.74% and c by 0.29%, and the angles too.", "The r²SCAN+U gap changes by −65 meV when squeezed and by +53 meV when stretched, so dE/d ln V is 2.96 eV and dE/dP is −39.7 meV per GPa.", "The least direct gap changes by −64 meV when squeezed and by +52 meV when stretched, so its dE/d ln V is 2.89 eV and its dE/dP is −38.8 meV per GPa.", "The integral of the spin density's size, which is 0.16 μB per atom, changes by −0.05% when squeezed and by +0.04% when stretched, so d ln m/d ln V is 0.02."]}, "run_times": {"this_property": ["r²SCAN+U relaxation in a fixed cell, 11 runs (52 atoms, 60 k-points, spin-polarised): from 75 s (4 steps) to 2.5 min (6 steps) on 16 vCPUs (AMD EPYC), summing to 20 min.", "r²SCAN+U single point with band energies, 3 runs (52 atoms, 60 k-points, bands at 53 k-points, spin-polarised): 76 s to 1.7 min each on 16 vCPUs (AMD EPYC), summing to 4.3 min.", "Together these used 6.4 vCPU-hours."]}}